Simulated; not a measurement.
{"formula": "C13H9IN2O6", "space_group": "P-1", "property": "band gap", "method": {"name": "HSE06, without phonons or spin–orbit coupling, but for the values that name the coupling", "program": "dft", "known_error": ""}, "notes": ["HSE06's band edges were sought on its k-mesh, at points where the ground state's bands lie at or near their edges, and where its own levels pointed to a narrower gap. So a place that symmetry doesn't fix is usually taken from those bands, and is only rough.", "The change that spin–orbit coupling makes to the gap is from HSE06 made self-consistent with it.", "Coordinates of k are in the reciprocal axes of the conventional cell."], "values": {"band_gap_eV": 3.08, "gap_type": "indirect", "valence_top_at": "zone-boundary point k = (0.5, 0.5, 0)", "conduction_bottom_at": "near k = (−0.02, 0.34, 0.32)", "least_direct_gap_eV": 3.12, "least_direct_gap_at": "zone-boundary point k = (0, 0, 0.5)", "band_gap_with_spin_orbit_eV": 2.98, "gap_type_with_spin_orbit": "direct, or nearly so", "least_direct_gap_with_spin_orbit_eV": 2.98}, "structure": {"cell": {"a": 7.909, "b": 8.318, "c": 11.524, "alpha": 89.35, "beta": 74.42, "gamma": 63.98}, "sites": [["C", "2i", 0.0013, 0.4315, 0.2985], ["C", "2i", 0.0071, 0.4493, 0.8015], ["C", "2i", 0.018, 0.2287, 0.9878], ["C", "2i", 0.0493, 0.9859, 0.697], ["C", "2i", 0.1285, 0.1193, 0.5185], ["C", "2i", 0.1367, 0.8676, 0.2666], ["C", "2i", 0.1497, 0.6138, 0.008], ["C", "2i", 0.1591, 0.5022, 0.0988], ["C", "2i", 0.1779, 0.2927, 0.7964], ["C", "2i", 0.1846, 0.9806, 0.5891], ["C", "2i", 0.1841, 0.1827, 0.8892], ["C", "2i", 0.1843, 0.7305, 0.3392], ["C", "2i", 0.3659, 0.0146, 0.8858], ["H", "2i", 0.0226, 0.1438, 0.0598], ["H", "2i", 0.0895, 0.8759, 0.7514], ["H", "2i", 0.0895, 0.6413, 0.505], ["H", "2i", 0.2198, 0.1244, 0.4313], ["H", "2i", 0.244, 0.8595, 0.1826], ["H", "2i", 0.293, 0.3794, 0.0911], ["H", "2i", 0.3075, 0.2563, 0.7197], ["H", "2i", 0.3256, 0.6119, 0.3161], ["H", "2i", 0.3649, 0.1221, 0.2138], ["O", "2i", 0.1334, 0.5044, 0.6015], ["O", "2i", 0.142, 0.2761, 0.2776], ["O", "2i", 0.3068, 0.6461, 0.8152], ["O", "2i", 0.3728, 0.9112, 0.962], ["O", "2i", 0.4695, 0.4207, 0.9007], ["O", "2i", 0.4851, 0.0076, 0.2095], ["N", "2i", 0.0523, 0.7422, 0.4442], ["N", "2i", 0.3212, 0.5572, 0.9009], ["I", "2i", 0.467, 0.7668, 0.5242]], "relaxed_in": "r²SCAN+rVV10", "starting_structure": "a measured one from the Crystallography Open Database"}, "ground_state": {"method": "r²SCAN+rVV10", "program": "dft", "energy_above_hull_meV_per_atom": 330, "band_gap_eV": 2.26, "band_gap_with_spin_orbit_eV": 2.16, "magnetic_order": "none"}, "run_times": {"this_property": ["HSE06 single point with band energies, 2 runs (62 atoms): 41 s (8 k-points, bands at 2 k-points) and 66 s (18 k-points, bands at 7 k-points) on 32 vCPUs (Intel Xeon).", "HSE06+SOC single point with band energies (62 atoms, 8 k-points, bands at 2 k-points): 2.4 min on 32 vCPUs (AMD EPYC).", "Together these used 2.2 vCPU-hours."]}}